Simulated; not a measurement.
{"formula": "C4H4CuIN2S", "space_group": "P-1", "property": "Bader charges", "method": {"name": "r²SCAN+rVV10, with Bader's analysis of the density", "program": "our DFT code", "known_error": "In our tests on over 100 crystals, our DFT code's and VASP's mean charges of an element differed by 0.01 e in the median, and by about 0.3 e at most, in perchlorates, where our DFT code's match a calculation with all the electrons."}, "notes": ["Sites are numbered by element in the order of the structure's list, and are given only where an element's atoms differ by 0.05 e or more.", "A Bader charge is not an oxidation state: in a salt it's usually smaller, and in an alloy it also counts how the atoms share the space.", "Our own script averages the atoms' charges, and gives any maximum of the density on a bond between two like atoms of a non-metal or metalloid to those atoms.", "The values leave out spin–orbit coupling.", "The remaining notes are on the crystal's structure and ground state.", "r²SCAN binds monovalent Cu in halides too weakly against divalent Cu and the metal, by 0.3 to 0.5 eV for each Cu atom in our tests against measurement. So it makes the real CuCl, CuBr and CuI unstable, and halides with less Cu too stable.", "r²SCAN+rVV10 puts Cu's and Ag's filled d levels too high, so such a compound's gap is typically 0.6 to 1.1 eV too narrow, and can close."], "structure": {"cell": {"a": 7.134, "b": 7.879, "c": 13.991, "alpha": 75.2, "beta": 81.59, "gamma": 64.33}, "sites": [["Cu", "2i", 0.1519, 0.1822, 0.2514], ["Cu", "2i", 0.1631, 0.5201, 0.7098], ["C", "2i", 0.0476, 0.2295, 0.4752], ["C", "2i", 0.0774, 0.7257, 0.3608], ["C", "2i", 0.1941, 0.0666, 0.0655], ["C", "2i", 0.2448, 0.5596, 0.3978], ["C", "2i", 0.2563, 0.5063, 0.5001], ["C", "2i", 0.2657, 0.9561, 0.9937], ["C", "2i", 0.4337, 0.7822, 0.0161], ["C", "2i", 0.4551, 0.845, 0.1716], ["N", "2i", 0.0619, 0.1767, 0.5761], ["N", "2i", 0.117, 0.6058, 0.5628], ["N", "2i", 0.2819, 0.0139, 0.1523], ["N", "2i", 0.4764, 0.2674, 0.8973], ["H", "2i", 0.0477, 0.7855, 0.2829], ["H", "2i", 0.0602, 0.2046, 0.0529], ["H", "2i", 0.1806, 0.0488, 0.6054], ["H", "2i", 0.1922, 1.0044, 0.9236], ["H", "2i", 0.3593, 0.4736, 0.3498], ["H", "2i", 0.3841, 0.3755, 0.5341], ["H", "2i", 0.3515, 0.397, 0.8788], ["H", "2i", 0.5041, 0.6822, 0.9671], ["S", "2i", 0.2363, 0.0862, 0.407], ["S", "2i", 0.4172, 0.2212, 0.7241], ["I", "2i", 0.1163, 0.5256, 0.1421], ["I", "2i", 0.2659, 0.7653, 0.7631]], "relaxed_in": "r²SCAN+rVV10", "starting_structure": "a measured one from the Crystallography Open Database"}, "values": {"mean_charges_e": {"Cu": 0.5, "C": 0.43, "N": -1.3, "H": 0.22, "S": 0.03, "I": -0.54}, "charges_of_unlike_sites_e": {"C1": 0.69, "C2": 0.48, "C3": 0.55, "C4": 0.05, "C5": 0.53, "C6": 0.04, "C7": 0.46, "C8": 0.68, "N1": -1.34, "N2": -1.27, "N3": -1.28, "N4": -1.33, "H1": 0.15, "H2": 0.13, "H3": 0.48, "H4": 0.12, "H5": 0.14, "H6": 0.11, "H7": 0.48, "H8": 0.15}, "mean_basin_volumes_Å3": {"Cu": 13.9, "C": 9.2, "N": 12.9, "H": 5.2, "S": 27.5, "I": 45.8}}, "ground_state": {"method": "r²SCAN+rVV10", "program": "our DFT code", "energy_above_hull_meV_per_atom": 225, "magnetic_order": "none"}, "run_times": {"this_property": ["Our DFT code, r²SCAN+rVV10 single point with Bader charges (52 atoms, 72 k-points): 68 s on 16 vCPUs (AMD EPYC)."]}}